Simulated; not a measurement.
{"formula": "V2CP", "space_group": "P6_3/mmc", "property": "surface energy and work function", "of": {"face": "(0 0 0 1)", "terminations": ["P, with V at 1.64 Å beneath it as cut", "V, with C at 1.06 Å beneath it as cut"]}, "method": {"name": "r²SCAN on a slab", "program": "dft", "known_error": "In our r²SCAN tests, work functions were 0.2 eV too low on average and up to 0.7 (37 faces of 16 crystals), and five elements' mean surface energies within 21% of measurement; compounds' are untested."}, "notes": ["The surface stress is rough: in our test on one face of a metal, it went from 0.8 to 1.9 N/m with the mesh and the thickness.", "The cut breaks 36.8 V–P (2.41 Å) and 12.3 V–V (3.28 Å) bonds per nm², for the two new faces together.", "The slab's two sides differ, so its energy and stress are their means, and any pair of numbers is in the order of the terminations.", "The slab is bare and stoichiometric. A learned potential (PET-OMat) chose its cut and starting positions, from which r²SCAN relaxed it, with its middle held. A reconstruction may have been missed, and no other thickness was tried."], "structure": {"cell": {"a": 3.067, "c": 10.817}, "sites": [["V", "4f", "1/3", "2/3", 0.5984], ["C", "2a", 0, 0, 0], ["P", "2c", "1/3", "2/3", 0.25]], "relaxed_in": "r²SCAN", "starting_structure": "a calculated one from the Materials Project", "slab": {"atoms": 8, "thickness_A": 10.8, "surface_cell": {"a": 3.07, "b": 3.07, "gamma": 120.0}}}, "values": {"mean_surface_energy_J_per_m2": 2.81, "work_function_eV": [6.26, 4.46], "mean_tensile_surface_stress_averaged_over_directions_N_per_m": 5.5, "outer_atoms_move_out_from_slab_middle_A": [{"P": 0.12}, {"V": -0.07}]}, "ground_state": {"method": "r²SCAN", "program": "dft", "energy_above_hull_meV_per_atom": 0, "magnetic_order": "none"}, "notes_on_the_results": {"notes": ["Another cut of this face gives 2.11 J/m²."]}, "run_times": {"this_property": ["The learned potential PET-OMat, first guess at the structure, which DFT may not use (8 atoms): 8 s on 4 vCPUs (Intel Xeon).", "The learned potential PET-OMat, screening and relaxations of candidate slabs, 3 runs (at most 112 atoms): from 18 s (1 face) to 3.3 min (13 faces) on 16 vCPUs (AMD EPYC), summing to 4.4 min.", "r²SCAN relaxation in a fixed cell, 3 runs (cell with vacuum): from 15 s (16 atoms, 84 k-points, 4 steps) to 73 s (32 atoms, 48 k-points, 5 steps) on 16 vCPUs (AMD EPYC), summing to 2.1 min.", "r²SCAN relaxation in a fixed cell (8 atoms, 144 k-points, cell with vacuum, 4 steps): 15 s on 4 vCPUs (AMD EPYC).", "r²SCAN single point, 4 runs: from 18 s (16 atoms, 1,188 k-points) to 1.9 min (32 atoms, 90 k-points, cell with vacuum) on 16 vCPUs (AMD EPYC), summing to 3.1 min.", "r²SCAN single point, 4 runs (8 atoms): from 13 s (324 k-points, cell with vacuum) to 68 s (2,340 k-points) on 4 vCPUs (AMD EPYC), summing to 2.1 min.", "Together these used 2.7 vCPU-hours.", "These runs were for 4 cuts of its faces together."]}}